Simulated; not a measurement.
{"formula": "Sc3Zr3FeBi2", "space_group": "P-62m", "property": "magnetic moments under pressure", "method": {"name": "r²SCAN, from cells of slightly less and more volume with the shape and atoms relaxed, at 0 K", "program": "dft", "known_error": "In our tests of r²SCAN on three strongly magnetic metals, the net moment's fall with pressure was within 12% of the measured one in two of them, but three times too small in YFe₂, and in 29 crystals whose d ln m/d ln V was 1 or more, another meta-GGA found no magnetic order in half, and typically differed by a factor of two in the rest."}, "notes": ["The values leave out spin–orbit coupling.", "The remaining notes are on the crystal's structure and ground state.", "r²SCAN puts the magnetic metals Cr, Fe and Co too low in energy beside many of their compounds, so one that has been made can seem unstable, most of all where that element is among its competing phases.", "r²SCAN can give a metal moments that are too large, or that the real one lacks, and can choose the wrong order."], "structure": {"cell": {"a": 7.788, "c": 3.962}, "sites": [["Sc", "3f", 0.3927, 0, 0], ["Zr", "3g", 0.7728, 0, 0.5], ["Fe", "1a", 0, 0, 0], ["Bi", "2d", "1/3", "2/3", 0.5]], "relaxed_in": "r²SCAN", "starting_structure": "a calculated one from the Open Quantum Materials Database"}, "values": {"log_moment_slope_with_log_volume": 1.02, "hydrostatic_bulk_modulus_GPa": 75.2}, "ground_state": {"method": "r²SCAN", "program": "dft", "energy_above_hull_meV_per_atom": 53, "magnetic_order": "ferromagnetic"}, "notes_on_the_results": {"notes": ["With 2% less and more volume (steps of 0.02 in ln V), and the shape and atoms relaxed, in the same magnetic order, the pressure changes by +1.55 and −1.46 GPa, which is a bulk modulus of 75.2 GPa. Each 1% of volume changes a by 0.22% and c by 0.55%.", "The integral of the spin density's size, which is 0.46 μB per atom, changes by −2.04% when squeezed and by +2.03% when stretched, so d ln m/d ln V is 1.02. The net moment changes by +0.015 and +0.009 μB per formula unit."]}, "run_times": {"this_property": ["r²SCAN relaxation in a fixed cell, 7 runs (9 atoms, 637 k-points, spin-polarised): from 19 s (2 steps) to 78 s (3 steps) on 16 vCPUs, summing to 5.5 min."]}}